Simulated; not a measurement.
{"formula": "CsCl", "space_group": "Pm-3m", "property": "relaxed structure and ground state", "method": {"name": "LDA", "program": "dft", "in_general": "The crystal is relaxed with density functional theory in a plane-wave PAW code, using LDA, the local density approximation, with spin. DFT starts from a learned potential's guess (PET-MAD or PET-OMat) where that lies near the starting structure, and from the starting structure too where the guess goes far. A few collinear magnetic orders are tried wherever a moment survives, and the relaxation keeps the starting symmetry unless such an order lowers it. All this is at 0 K, for perfectly ordered crystals, without zero-point energy, spin–orbit coupling, a Hubbard U or long-range dispersion forces.", "caveats": ["Its PAW files were made for PBE, and in tests two programs' LDA formation energies typically differed by 0.01 eV per atom, and by 0.02 in oxides."]}, "values": {"volume_Å3_per_atom": 31.29, "density_g_per_cm3": 4.47, "formation_energy_eV_per_atom": -2.174, "band_gap_eV": 4.99, "least_direct_gap_eV": 4.99, "magnetic_order": "none"}, "structure": {"cell": {"a": 3.97}, "sites": [["Cs", "1a", 0, 0, 0], ["Cl", "1b", 0.5, 0.5, 0.5]], "relaxed_in": "LDA", "starting_structure": "a measured one from the Crystallography Open Database", "before_relaxation": {"space_group": "Pm-3m", "cell": {"a": 4.115}, "sites": [["Cs", "1a", 0, 0, 0], ["Cl", "1b", 0.5, 0.5, 0.5]]}}, "measured": ["Measured at an unlisted temperature: a = 4.123 Å (Wyckoff, Crystal Structures, volume 1, 1963; COD 9008789). The relaxed volume is 10.7% smaller.", "The calculation began from the structure of COD 9009743 (the Crystallography Open Database).", "That cell is probably in kX units, and so 0.2% too short, which makes its volume 0.6% too small."], "notes_on_the_results": {"notes": ["Relaxed CsCl: space group Pm-3m, 2 atoms in the primitive cell, 31.29 Å³ per atom, 4.47 g/cm³", "Neighbours: Cs has 8 Cl at 3.44 Å [CsCl₈ cube]. Cl has 8 Cs at 3.44 Å. The shortest Cs–Cs distance is 3.97 Å.", "Formation energy: −2.174 eV per atom, from bcc Cs (space group Im-3m) and Cl₂ molecules.", "Magnetism: no moments survive from a start with parallel spins.", "Band gap (LDA): 4.99 eV, direct, at Γ."]}, "run_times": {"this_calculation": ["LDA single point, 2 runs (2 atoms): 3 s (128 k-points, spin-polarised) and 3 s (686 k-points) on 4 vCPUs (Intel Xeon).", "LDA relaxation (2 atoms, 128 k-points, 5 steps): 7 s on 4 vCPUs (Intel Xeon).", "LDA single point with band energies, 2 runs (2 atoms, 128 k-points): 2 s (bands at 44 k-points) and 3 s (bands at 2 k-points) on 4 vCPUs (Intel Xeon).", "Together these used 72 vCPU-seconds."]}}